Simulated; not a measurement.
{"material": "Cd on CdTe(110)", "family": "semiconductors under one contact", "design": {"semiconductor": "CdTe", "face": "(110)", "contact": "Cd"}, "name": "Cd on CdTe(110)", "semiconductor": "CdTe", "semiconductor_face": "(110)", "contact": "Cd", "contact_structure": "hcp", "contact_space_group": "P6_3/mmc", "spin": "none, so any magnetic order is left out", "terminating_element": null, "segregated_element": null, "method": "Periodic cells of alternating semiconductor and contact, each with two interfaces and its own orientation of the contact, which takes the strain. The learned potential PET-MAD chose each cell's endings and arrangement. Our DFT code then relaxed all but the semiconductor's middle in r²SCAN (PAW, 480 eV). A barrier joins r²SCAN's Fermi level to the bulk's HSE06 band edges through the electrostatic potential in that middle, with spin–orbit coupling in the valence edge. It and the interface energy are means of the cell's two interfaces. The interface energy is against the bulk semiconductor and the strained contact, whose strain energy is the learned potential's, at the chemical potentials given, which are in the middle of any range that is left free, and against the pure element for any added atoms. That with no reservoir has each cell at the potentials that favour it least, of those that the two crystals allow. A relaxation has settled once its forces are under 0.12 eV/Å and the next step promises under 0.03 eV, or once they are under 0.35 eV/Å and two steps have gained under 0.03 eV.", "check_against_measurements": {"summary": "The calculated electron barriers were compared with 84 published values, for cleanly laid metals and a few silicides on 16 semiconductors, and their difference between two semiconductors under one contact was 0.42 eV off (root mean square), or 0.38 eV without two partly finished cases. Diamond, SiC, GaN and ZnO were then set aside, as their barriers had been 0.6 to 1.2 eV off in separate checks of changing the contact, and on the other eleven it was 0.30 eV off, against 0.58 eV for predicting none, with barriers that were 0.16 eV too low on average, and nearly 0.4 eV on ZnS, ZnTe and CdTe. The difference between two contacts on one III–V crystal was worse than predicting none, and so was that between two nitrides or other such compounds on Si or Ge. On Ge, counting a later comparison, six of the seven contacts that were calculated under 0.35 eV measure 0.49 to 0.60. The ordered alloys, InAs, GaSb, AlSb, AlP, BP, BAs, BeTe, CdSe, the polar faces of CdS, compound contacts on any of these but Si and Ge, hole barriers, interface energies and the effect of changing the face are unchecked.", "properties": {"electron barrier": {"bar": "missed, with an error in a change of 0.42 eV, against a bar of 0.40 and 1.50 for predicting no change, once two partly finished cases are counted", "least_change_taken_as_resolved": "0.45 eV"}}, "failed": {"a barrier's change between two contacts on one III–V crystal": "an error in a change of 0.22 eV, against a bar of 0.40 and 0.17 for predicting no change", "a barrier's change between two nitrides or other such compounds on Si or Ge": "an error in a change of 0.36 eV, against a bar of 0.40 and 0.26 for predicting no change"}}, "notes": ["with one cell, the barrier is that of the arrangement found, and another search could give a different one", "every interface is clean and at 0 K; the search lets the outer 3 to 4 Å of each crystal mix, which for a reactive metal can take up most or all of the contact, as that may be only 11 Å thick", "the search is short and can miss the lowest arrangement, and the barriers have no image lowering or band bending", "the k-mesh is shifted to leave out the zone's centre, so states at a band's very edge aren't sampled; a negative barrier means that the Fermi level lies in the band, and its size is rough", "VASP supplied the band edges' small steps from the k-mesh to the true extrema, and the spin–orbit shift"], "electron_barrier_eV": 0.18, "hole_barrier_eV": 1.06, "hse06_band_gap_eV": 1.24, "interface_energy_J_per_m2": 0.54, "interface_energy_with_no_reservoir_J_per_m2": 0.54, "values_are": "means over the cells", "cells_without_a_result": 0, "barrier_standard_error_eV": 0.14, "barrier_standard_error_is": "from the 0.14 eV by which such a contact's cells usually scatter", "chemical_potentials_against_the_elements_eV": {"Cd": 0.0, "Te": -1.14}, "cells": [{"contact_face": "(10-10)", "contact_strains_percent": [5.7, 0.8], "area_angstrom2": 91.3, "formula": "Cd94Te36", "electron_barrier_eV": 0.18, "hole_barrier_eV": 1.06, "interface_energy_J_per_m2": 0.54, "k_mesh": [4, 2, 1], "largest_force_eV_per_angstrom": 0.054, "relaxation_settled": true, "thickest_mixed_layer_angstrom": 0.0, "contact_atoms": 59, "contact_atoms_over_3.6_angstrom_from_the_semiconductors": 41, "structure_from_the_learned_potential": {"lattice_angstrom": [[0.0, 6.561, 0.0], [-13.917, 0.0, 0.0], [-6.485, -1.946, 42.504]], "species": ["Cd", "Cd", "Cd", "Cd", "Cd", "Cd", "Cd", "Cd", "Cd", "Cd", "Cd", "Cd", "Cd", "Cd", "Cd", "Cd", "Te", "Te", "Cd", "Te", "Te", "Te", "Te", "Cd", "Cd", "Cd", "Te", "Te", "Te", "Cd", "Cd", "Cd", "Te", "Te", "Te", "Cd", "Cd", "Cd", "Te", "Te", "Te", "Cd", "Cd", "Cd", "Te", "Te", "Te", "Cd", "Cd", "Cd", "Te", "Te", "Te", "Cd", "Cd", "Cd", "Te", "Te", "Te", "Cd", "Cd", "Cd", "Te", "Te", "Te", "Cd", "Cd", "Cd", "Cd", "Te", "Cd", "Cd", "Te", "Te", "Cd", "Cd", "Cd", "Te", "Te", "Te", "Te", "Cd", "Te", "Te", "Cd", "Cd", "Cd", "Cd", "Cd", "Cd", "Cd", "Cd", "Cd", "Cd", "Cd", "Cd", "Cd", "Cd", "Cd", "Cd", "Cd", "Cd", "Cd", "Cd", "Cd", "Cd", "Cd", "Cd", "Cd", "Cd", "Cd", "Cd", "Cd", "Cd", "Cd", "Cd", "Cd", "Cd", "Cd", "Cd", "Cd", "Cd", "Cd", "Cd", "Cd", "Cd", "Cd", "Cd", "Cd", "Cd"], "cartesian_positions_angstrom": [[-14.039, 0.779, -15.965], [-10.988, 3.496, -16.338], [-8.08, 3.758, -16.143], [-2.644, 5.648, -15.714], [-5.598, 5.275, -15.748], [-1.029, 3.132, -14.322], [-4.025, 2.958, -14.326], [-9.43, 5.826, -14.312], [-12.491, 5.113, -14.376], [-6.698, 1.526, -14.176], [-9.426, 2.365, -13.898], [-12.206, 1.555, -13.896], [-4.302, 0.109, -13.476], [-1.434, 0.444, -13.258], [-7.099, 3.061, -11.793], [-2.353, 3.079, -11.737], [-9.248, 5.015, -11.593], [-0.01, 4.977, -11.64], [-11.456, 3.184, -11.716], [-4.717, 4.744, -11.441], [-6.947, 1.648, -9.304], [-2.321, 1.605, -9.308], [-11.608, 1.713, -9.28], [-4.655, 6.528, -9.203], [0.04, 0.025, -9.243], [-9.289, 0.091, -9.212], [-0.01, 4.916, -6.966], [-9.274, 4.929, -6.972], [-4.639, 4.886, -6.919], [-11.596, 3.311, -6.917], [-6.967, 3.268, -6.959], [-2.317, 3.256, -6.969], [-11.598, 1.64, -4.639], [-6.959, 1.64, -4.639], [-2.32, 1.64, -4.639], [-9.278, 0.0, -4.639], [-4.639, 0.0, -4.639], [0.0, 0.0, -4.639], [-9.278, 4.92, -2.32], [-4.639, 4.92, -2.32], [0.0, 4.92, -2.32], [-6.959, 3.28, -2.32], [-2.32, 3.28, -2.32], [-11.598, 3.28, -2.32], [-6.959, 1.64, 0.0], [-2.32, 1.64, 0.0], [-11.598, 1.64, 0.0], [-4.639, 0.0, 0.0], [0.0, 0.0, 0.0], [-9.278, 0.0, 0.0], [-4.639, 4.92, 2.32], [0.0, 4.92, 2.32], [-9.278, 4.92, 2.32], [-2.32, 3.28, 2.32], [-11.598, 3.28, 2.32], [-6.959, 3.28, 2.32], [-2.32, 1.64, 4.639], [-11.598, 1.64, 4.639], [-6.959, 1.64, 4.639], [0.0, 0.0, 4.639], [-9.278, 0.0, 4.639], [-4.639, 0.0, 4.639], [0.0, 4.908, 6.952], [-9.285, 4.931, 6.968], [-4.637, 4.936, 6.976], [-11.586, 3.279, 6.945], [-6.957, 3.31, 6.92], [-2.332, 3.286, 6.941], [-13.914, 0.033, 9.222], [-6.966, 1.632, 9.216], [-4.653, 0.0, 9.308], [-9.286, 6.564, 9.29], [-2.332, 1.636, 9.264], [-11.597, 1.654, 9.284], [-2.283, 3.319, 11.53], [-6.972, 3.261, 11.512], [-11.613, 3.372, 11.533], [-0.011, 4.995, 11.586], [-4.643, 4.897, 11.637], [-9.271, 4.938, 11.621], [-7.01, 1.476, 13.746], [-13.806, -0.106, 14.022], [-2.328, 1.68, 13.904], [-11.61, 1.758, 13.915], [-4.648, 6.364, 14.07], [-9.426, 6.42, 14.071], [-3.634, 3.742, 15.591], [-6.515, 3.464, 15.719], [-0.631, 4.915, 16.295], [-11.734, 5.555, 16.076], [-8.956, 4.829, 16.406], [-1.03, 1.928, 16.672], [-6.323, 6.312, 16.647], [-11.952, 2.563, 16.648], [-3.333, -0.155, 16.686], [-7.812, 2.104, 18.036], [-4.88, 2.385, 17.983], [-10.34, 0.529, 18.182], [-13.319, 7.019, 18.523], [-2.35, 4.079, 18.479], [-4.841, -0.975, 19.197], [-2.419, 1.021, 19.148], [-7.802, 5.466, 19.093], [-10.251, 3.698, 18.814], [-13.264, 3.91, 18.953], [-3.468, 3.398, 21.048], [-1.024, 5.494, 20.867], [-6.219, 2.35, 20.658], [-9.049, 1.303, 20.69], [-11.697, -0.505, 20.699], [-6.377, 5.492, 21.656], [-3.757, 0.316, 21.66], [-9.15, 4.43, 21.545], [-11.678, 2.867, 21.323], [-0.541, 2.061, 21.119], [-4.757, 3.104, 23.598], [-2.095, 4.47, 23.462], [-7.641, 1.606, 23.154], [-10.523, 0.533, 23.144], [-13.196, 5.676, 23.214], [-7.792, 4.62, 24.072], [-5.196, -0.064, 24.145], [-10.609, 3.789, 24.147], [-13.268, 2.601, 23.807], [-1.893, 1.1, 23.731], [-6.519, 2.318, 25.753], [-3.571, 4.951, 25.994], [-9.027, 0.547, 25.604], [-11.998, 0.278, 25.666], [-0.524, 5.024, 25.882]]}, "structure_relaxed_in_r2scan": {"lattice_angstrom": [[0.0, 6.561, 0.0], [-13.917, 0.0, 0.0], [-6.408, -2.282, 42.377]], "species": ["Cd", "Cd", "Cd", "Cd", "Cd", "Cd", "Cd", "Cd", "Cd", "Cd", "Cd", "Cd", "Cd", "Cd", "Cd", "Cd", "Te", "Te", "Cd", "Te", "Te", "Te", "Te", "Cd", "Cd", "Cd", "Te", "Te", "Te", "Cd", "Cd", "Cd", "Te", "Te", "Te", "Cd", "Cd", "Cd", "Te", "Te", "Te", "Cd", "Cd", "Cd", "Te", "Te", "Te", "Cd", "Cd", "Cd", "Te", "Te", "Te", "Cd", "Cd", "Cd", "Te", "Te", "Te", "Cd", "Cd", "Cd", "Te", "Te", "Te", "Cd", "Cd", "Cd", "Cd", "Te", "Cd", "Cd", "Te", "Te", "Cd", "Cd", "Cd", "Te", "Te", "Te", "Te", "Cd", "Te", "Te", "Cd", "Cd", "Cd", "Cd", "Cd", "Cd", "Cd", "Cd", "Cd", "Cd", "Cd", "Cd", "Cd", "Cd", "Cd", "Cd", "Cd", "Cd", "Cd", "Cd", "Cd", "Cd", "Cd", "Cd", "Cd", "Cd", "Cd", "Cd", "Cd", "Cd", "Cd", "Cd", "Cd", "Cd", "Cd", "Cd", "Cd", "Cd", "Cd", "Cd", "Cd", "Cd", "Cd", "Cd", "Cd", "Cd"], "cartesian_positions_angstrom": [[-14.071, 0.914, -15.945], [-11.029, 3.554, -16.267], [-8.113, 3.81, -16.067], [-2.67, 5.678, -15.753], [-5.633, 5.437, -15.807], [-1.022, 3.258, -14.336], [-4.051, 2.976, -14.29], [-9.529, 5.805, -14.352], [-12.5, 5.273, -14.358], [-6.697, 1.364, -14.189], [-9.401, 2.299, -13.893], [-12.215, 1.667, -13.924], [-4.281, 0.049, -13.464], [-1.457, 0.5, -13.307], [-7.07, 2.958, -11.855], [-2.31, 3.036, -11.764], [-9.188, 4.955, -11.623], [0.038, 4.987, -11.669], [-11.42, 3.166, -11.687], [-4.697, 4.666, -11.436], [-6.94, 1.607, -9.309], [-2.313, 1.588, -9.303], [-11.574, 1.664, -9.267], [-4.646, 6.5, -9.238], [0.046, 0.015, -9.261], [-9.267, 0.016, -9.245], [0.0, 4.911, -6.966], [-9.264, 4.908, -6.955], [-4.633, 4.882, -6.92], [-11.588, 3.292, -6.942], [-6.956, 3.247, -6.989], [-2.312, 3.255, -6.984], [-11.598, 1.64, -4.639], [-6.959, 1.64, -4.639], [-2.32, 1.64, -4.639], [-9.278, 0.0, -4.639], [-4.639, 0.0, -4.639], [0.0, 0.0, -4.639], [-9.278, 4.92, -2.32], [-4.639, 4.92, -2.32], [0.0, 4.92, -2.32], [-6.959, 3.28, -2.32], [-2.32, 3.28, -2.32], [-11.598, 3.28, -2.32], [-6.959, 1.64, 0.0], [-2.32, 1.64, 0.0], [-11.598, 1.64, 0.0], [-4.639, 0.0, 0.0], [0.0, 0.0, 0.0], [-9.278, 0.0, 0.0], [-4.639, 4.92, 2.32], [0.0, 4.92, 2.32], [-9.278, 4.92, 2.32], [-2.32, 3.28, 2.32], [-11.598, 3.28, 2.32], [-6.959, 3.28, 2.32], [-2.32, 1.64, 4.639], [-11.598, 1.64, 4.639], [-6.959, 1.64, 4.639], [0.0, 0.0, 4.639], [-9.278, 0.0, 4.639], [-4.639, 0.0, 4.639], [-0.002, 4.918, 6.955], [-9.279, 4.934, 6.968], [-4.636, 4.94, 6.979], [-11.59, 3.285, 6.957], [-6.955, 3.304, 6.938], [-2.331, 3.284, 6.959], [-13.911, 0.028, 9.251], [-6.961, 1.642, 9.238], [-4.646, 0.009, 9.324], [-9.277, 6.56, 9.31], [-2.323, 1.651, 9.287], [-11.59, 1.653, 9.281], [-2.282, 3.339, 11.566], [-6.973, 3.261, 11.558], [-11.609, 3.341, 11.564], [0.009, 4.998, 11.596], [-4.642, 4.913, 11.643], [-9.272, 4.931, 11.634], [-6.984, 1.462, 13.779], [-13.804, -0.067, 14.036], [-2.302, 1.764, 13.966], [-11.561, 1.741, 13.949], [-4.6, 6.371, 14.101], [-9.392, 6.367, 14.135], [-3.62, 3.85, 15.69], [-6.492, 3.416, 15.8], [-0.678, 4.994, 16.27], [-11.767, 5.575, 16.177], [-8.972, 4.732, 16.425], [-1.016, 2.024, 16.751], [-6.33, 6.323, 16.668], [-11.994, 2.563, 16.674], [-3.358, -0.002, 16.709], [-7.801, 2.093, 18.108], [-4.853, 2.466, 18.071], [-10.365, 0.557, 18.178], [-13.331, 7.096, 18.655], [-2.323, 4.227, 18.512], [-4.869, -0.995, 19.195], [-2.429, 1.089, 19.157], [-7.886, 5.586, 19.058], [-10.256, 3.669, 18.832], [-13.282, 3.951, 18.933], [-3.497, 3.332, 20.958], [-0.996, 5.595, 20.824], [-6.33, 2.556, 20.697], [-9.109, 1.266, 20.707], [-11.627, -0.604, 20.68], [-6.482, 5.72, 21.572], [-3.769, 0.29, 21.61], [-9.128, 4.39, 21.495], [-11.68, 2.847, 21.315], [-0.577, 2.195, 21.143], [-4.734, 2.98, 23.518], [-2.106, 4.45, 23.318], [-7.734, 1.615, 23.176], [-10.602, 0.655, 23.156], [-13.188, 5.591, 23.18], [-7.696, 4.53, 23.962], [-5.228, -0.113, 24.107], [-10.612, 4.04, 24.102], [-13.209, 2.502, 23.813], [-1.851, 1.021, 23.67], [-6.472, 2.236, 25.674], [-3.578, 4.716, 25.826], [-8.972, 0.279, 25.539], [-11.998, 0.185, 25.644], [-0.54, 4.787, 25.746]]}}], "notes_on_the_results": {"notes": ["the calculated gap is 0.2 to 0.4 eV narrower than the measured one"]}, "run_times": ["structure search with the learned potential PET-MAD (130 atoms): 509 s on 16 vCPUs (Intel Xeon).", "r²SCAN relaxation in our DFT code (130 atoms): 420 s on 16 vCPUs (AMD EPYC).", "r²SCAN single point in our DFT code (130 atoms): 1,734 s on 16 vCPUs (AMD EPYC)."]}